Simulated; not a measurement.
{"material": "amorphous SiO₂/largely crystalline HfO₂ with an oxide layer of 75% Al and 25% Zr", "family": "dipole layers between amorphous silica and largely crystalline hafnia", "design": {"dopant": "Al", "codopant": "Zr", "share": 25}, "added_cations_1e14_per_cm2": {"Al": 5.44, "Zr": 1.81}, "method": "Learned potentials made this structure. NEP89 quenched the two films, and PET-MAD relaxed them, and then, with every mass set to 25 u, melted the middle of the stack at 5000 K, held it at 3200 K for 4.5 ps, cooled it to 1400 K in 9 ps and then to 100 K, and relaxed it. r²SCAN at 500 eV (PAW, Γ point, dipole correction) then relaxed it for up to 12 steps, towards 0.12 eV/Å. Atoms tagged 0 stayed where the potentials put them, and those tagged 2 moved as one body. The undoped stacks' and crystalline oxides' values were calculated beforehand in the DFT code, with the same PAW files. A threshold shift is the vacuum step of a blank, which is the same stack with a layer of HfO₂, less this stack's.", "check_against_measurements": "This method missed its check: for six elements, differences between mean shifts were 0.32 V off, where 0.25 was allowed and predicting no change gives 0.44. That supports a large change's direction, and not its size. The other quantities are unchecked. Measured with Al alone, in other stacks: +40 mV for each 10¹⁴/cm² (Suarez-Segovia et al., IEEE Electron Device Letters), and +0.12 V for 0.56 nm of its oxide (Zheng et al., IEEE Transactions on Electron Devices, 2022). No measured shift was compared for Zr.", "limits": "There is no silicon channel, gate metal or fixed charge, and the layer was put at the interface by hand. The potentials have no explicit long-range electrostatics. PET-MAD's energies favour large dipoles more than r²SCAN's do, so it probably exaggerates differences between layers. The slab's free faces can set its gap. The melt's height is fixed by an assumed volume for each oxide, which the added thickness mostly repeats.", "note": "This is one small glass. Its step scatters from glass to glass by 0.6 to 1.2 V, depending on the layer, so only the mean of many is a prediction. A state's shares are as the DFT code divides it among the atoms, and another division would give other shares.", "zero_of_the_shifts": "The blank only adds HfO₂ to HfO₂, which should shift nothing, yet its vacuum step lies 0.26 ± 0.05 V from that of the stack with no layer, for an unknown cause. So the zero of these shifts is unsure by about that much, and those from the blank were mostly more negative than the measured ones.", "threshold_shift_of_all_cells_V": {"mean": 0.137, "standard_error": 0.077, "cells": 126, "mean_from_the_stack_with_no_layer": 0.397}, "r2SCAN": {"vacuum_step_hafnia_less_silica_eV": -2.739, "slab_gap_eV": 3.656, "highest_filled_state_shares": {"O": 0.97, "Si": 0.03, "Hf": 0.0, "Al": 0.0, "Zr": 0.0}, "lowest_empty_state_shares": {"O": 0.4, "Si": 0.0, "Hf": 0.6, "Al": 0.0, "Zr": 0.0}, "threshold_shift_V": 1.741, "largest_force_left_eV_per_angstrom": 0.111, "dopants": {"Al": {"effective_coordination_number": 4.29, "oxygen_bond_angstrom": 1.802, "share_of_its_oxygens_on_Si": 0.39, "share_of_its_oxygens_on_Hf": 0.65}, "Zr": {"effective_coordination_number": 4.63, "oxygen_bond_angstrom": 2.033, "share_of_its_oxygens_on_Si": 0.73, "share_of_its_oxygens_on_Hf": 0.27}}, "Si_O_Si_bridges": 39, "oxygens_on_one_Si": 18, "O_O_bonds": 0}, "structure_from_the_learned_potentials": {"cell_angstrom": [10.5, 10.5, 29.0], "elements": "O O Si Si Si Si O Si O O O Si O O O O O O O O Si Si Si Si O O O O O O O Si O O O O O O Si O Si O O O Si Si Si Si O O Si Si Si O O O Si O O O O O O Si Si Si O O O O O O Hf O O O Hf O Hf O O Hf Hf O Hf O O O O Hf O Hf Hf O O O O O O O O O O O O O O O O Hf O O Hf Hf O Hf O O O O Hf Hf Hf O Hf Hf Hf Hf O O O O O O Hf O O O O Hf Hf O O Hf O Al O O Al O O O Zr O O Al O O O O Zr Al Al Al O", "tags": "010000111110011101010010010000100010011011011011111011111011000100110000112111222221222122211122112221212111111212222112121212211211222112112121111111111111111111111", "positions_angstrom": [[1.488, 1.186, 7.117], [3.19, 1.348, 9.936], [5.208, 3.607, 6.461], [2.001, 6.512, 8.682], [0.108, 1.765, 7.811], [2.524, 10.424, 6.891], [8.926, 2.822, 11.014], [7.852, 1.785, 11.64], [3.379, 3.709, 12.017], [4.498, 2.093, 14.853], [6.729, 2.784, 12.353], [10.142, 4.735, 8.111], [2.964, 9.984, 8.41], [9.467, 9.492, 10.899], [4.7, 9.866, 10.595], [8.602, 0.985, 12.795], [0.076, 7.246, 5.317], [1.189, 5.437, 15.72], [6.92, 10.474, 6.329], [3.78, 5.046, 15.15], [5.449, 0.636, 6.663], [6.545, 5.991, 6.602], [4.188, 5.059, 11.799], [3.738, 6.014, 6.326], [5.057, 3.62, 8.077], [6.814, 3.832, 9.871], [7.717, 6.801, 5.846], [5.443, 2.107, 5.984], [2.614, 6.814, 5.493], [1.752, 9.341, 5.959], [2.258, 7.056, 10.124], [5.653, 4.68, 9.14], [9.348, 0.839, 7.302], [1.266, 7.563, 7.685], [5.882, 0.175, 12.988], [9.539, 5.99, 7.29], [3.376, 6.123, 7.911], [6.979, 8.9, 11.124], [8.266, 4.187, 10.492], [9.103, 8.836, 6.432], [5.642, 9.487, 11.89], [0.448, 1.505, 9.359], [10.342, 3.314, 7.331], [7.483, 0.782, 10.425], [6.944, 4.337, 12.812], [9.23, 7.217, 6.246], [1.758, 3.642, 12.313], [2.682, 5.984, 15.987], [4.673, 5.257, 10.278], [9.187, 4.782, 9.383], [1.638, 1.215, 10.46], [4.172, 0.146, 9.288], [6.891, 6.742, 16.744], [7.943, 5.113, 11.798], [1.04, 4.996, 11.862], [0.698, 7.887, 12.21], [0.252, 9.39, 11.94], [7.96, 9.428, 8.526], [1.29, 2.325, 11.556], [1.396, 10.285, 11.196], [6.523, 4.466, 6.035], [3.907, 4.44, 5.898], [3.986, 0.092, 6.143], [8.017, 9.737, 10.184], [1.427, 7.761, 6.069], [8.323, 10.082, 7.1], [5.503, 5.148, 12.82], [7.453, 8.086, 17.525], [5.176, 6.732, 6.135], [1.083, 5.178, 8.722], [6.45, 5.825, 8.253], [5.37, 0.556, 8.282], [7.639, 1.586, 19.537], [3.897, 0.551, 18.002], [7.485, 4.268, 21.861], [3.063, 5.893, 17.618], [5.574, 9.859, 17.818], [9.453, 2.768, 19.44], [7.486, 8.049, 23.24], [0.491, 6.802, 21.658], [3.986, 4.273, 21.87], [5.736, 5.384, 22.144], [3.984, 8.051, 23.245], [7.999, 5.528, 16.962], [5.736, 0.14, 22.152], [0.486, 4.272, 21.87], [9.235, 1.503, 23.632], [9.126, 8.079, 19.547], [2.235, 1.507, 23.64], [3.985, 2.803, 23.264], [5.736, 1.505, 23.63], [0.589, 6.91, 19.472], [7.278, 7.138, 19.608], [0.583, 5.1, 18.356], [2.236, 9.2, 23.676], [2.236, 3.952, 23.683], [4.203, 3.649, 18.937], [9.558, 9.608, 15.928], [9.232, 3.948, 23.682], [0.488, 9.526, 21.86], [3.978, 1.554, 21.677], [5.739, 8.34, 19.729], [2.234, 6.757, 23.623], [2.502, 3.305, 16.788], [7.484, 1.55, 21.675], [9.405, 3.385, 16.535], [0.421, 0.27, 18.056], [5.819, 6.252, 17.907], [3.101, 7.388, 15.289], [7.406, 3.504, 15.993], [7.2, 3.41, 18.559], [3.974, 6.802, 21.659], [9.327, 9.433, 18.013], [0.488, 8.05, 23.244], [5.738, 9.196, 23.672], [2.236, 0.146, 22.157], [7.486, 9.522, 21.853], [4.048, 8.48, 17.864], [5.794, 5.539, 20.059], [3.984, 9.527, 21.86], [2.254, 9.535, 18.013], [0.486, 2.803, 23.264], [3.783, 1.77, 19.572], [9.237, 6.753, 23.612], [0.499, 1.479, 19.621], [9.236, 5.383, 22.144], [2.235, 5.39, 22.148], [4.004, 7.054, 19.363], [5.721, 0.885, 19.856], [5.739, 3.949, 23.682], [0.054, 9.928, 13.522], [2.253, 0.346, 20.012], [5.734, 6.756, 23.61], [0.487, 1.555, 21.677], [7.486, 2.801, 23.26], [1.924, 2.84, 19.362], [9.216, 0.3, 20.036], [9.234, 9.193, 23.67], [0.533, 8.192, 17.901], [9.216, 4.425, 18.371], [9.237, 0.14, 22.153], [2.382, 5.588, 20.015], [7.484, 6.796, 21.656], [0.848, 3.439, 15.662], [1.503, 3.355, 13.885], [0.733, 10.1, 15.185], [5.65, 10.093, 15.923], [7.583, 0.234, 18.045], [1.681, 6.602, 11.681], [5.571, 3.84, 16.714], [5.031, 8.305, 12.809], [0.148, 1.379, 15.245], [8.917, 0.613, 14.644], [2.102, 9.775, 16.095], [9.022, 5.629, 19.952], [5.594, 0.803, 14.625], [3.332, 6.284, 12.448], [6.28, 6.912, 15.298], [7.26, 1.64, 15.241], [2.288, 8.09, 19.659], [4.623, 6.926, 14.109], [2.408, 4.397, 18.56], [5.696, 4.467, 18.471], [4.065, 3.414, 15.816], [7.509, 4.404, 14.306]]}, "structure_after_r2SCAN": {"cell_angstrom": [10.5, 10.5, 29.0], "elements": "O O Si Si Si Si O Si O O O Si O O O O O O O O Si Si Si Si O O O O O O O Si O O O O O O Si O Si O O O Si Si Si Si O O Si Si Si O O O Si O O O O O O Si Si Si O O O O O O Hf O O O Hf O Hf O O Hf Hf O Hf O O O O Hf O Hf Hf O O O O O O O O O O O O O O O O Hf O O Hf Hf O Hf O O O O Hf Hf Hf O Hf Hf Hf Hf O O O O O O Hf O O O O Hf Hf O O Hf O Al O O Al O O O Zr O O Al O O O O Zr Al Al Al O", "tags": "010000111110011101010010010000100010011011011011111011111011000100110000112111222221222122211122112221212111111212222112121212211211222112112121111111111111111111111", "positions_angstrom": [[1.488, 1.186, 7.117], [3.188, 1.334, 9.947], [5.208, 3.607, 6.461], [2.001, 6.512, 8.682], [0.108, 1.765, 7.811], [2.524, 10.424, 6.891], [8.927, 2.802, 10.955], [7.864, 1.766, 11.59], [3.39, 3.632, 11.977], [4.469, 1.972, 14.764], [6.729, 2.74, 12.31], [10.142, 4.735, 8.111], [2.964, 9.984, 8.41], [9.45, 9.452, 10.874], [4.694, 9.849, 10.589], [8.647, 0.984, 12.734], [0.076, 7.246, 5.317], [1.155, 5.328, 15.655], [6.92, 10.474, 6.329], [3.753, 4.945, 15.072], [5.449, 0.636, 6.663], [6.545, 5.991, 6.602], [4.175, 4.996, 11.775], [3.738, 6.014, 6.326], [5.057, 3.62, 8.077], [6.815, 3.843, 9.875], [7.717, 6.801, 5.846], [5.443, 2.107, 5.984], [2.614, 6.814, 5.493], [1.752, 9.341, 5.959], [2.265, 7.034, 10.132], [5.653, 4.68, 9.14], [9.348, 0.839, 7.302], [1.266, 7.563, 7.685], [5.945, 0.072, 12.965], [9.539, 5.99, 7.29], [3.376, 6.123, 7.911], [6.969, 8.829, 11.072], [8.274, 4.187, 10.479], [9.103, 8.836, 6.432], [5.646, 9.418, 11.848], [0.445, 1.494, 9.358], [10.342, 3.314, 7.331], [7.461, 0.74, 10.413], [6.936, 4.286, 12.793], [9.23, 7.217, 6.246], [1.772, 3.557, 12.285], [2.651, 5.868, 15.909], [4.659, 5.241, 10.27], [9.193, 4.814, 9.391], [1.632, 1.156, 10.442], [4.172, 0.146, 9.288], [6.859, 6.617, 16.664], [7.958, 5.075, 11.814], [1.048, 4.908, 11.839], [0.652, 7.803, 12.161], [0.248, 9.316, 11.878], [7.96, 9.428, 8.526], [1.28, 2.228, 11.577], [1.397, 10.2, 11.132], [6.523, 4.466, 6.035], [3.907, 4.44, 5.898], [3.986, 0.092, 6.143], [8.007, 9.701, 10.163], [1.427, 7.761, 6.069], [8.323, 10.082, 7.1], [5.489, 5.082, 12.794], [7.401, 7.974, 17.435], [5.176, 6.732, 6.135], [1.083, 5.178, 8.722], [6.45, 5.825, 8.253], [5.37, 0.556, 8.282], [7.618, 1.422, 19.423], [3.862, 0.41, 17.894], [7.454, 4.097, 21.752], [3.036, 5.755, 17.542], [5.559, 9.728, 17.742], [9.427, 2.586, 19.3], [7.455, 7.878, 23.131], [0.459, 6.631, 21.55], [3.954, 4.103, 21.762], [5.705, 5.214, 22.036], [3.953, 7.881, 23.137], [7.971, 5.424, 16.934], [5.705, -0.03, 22.044], [0.455, 4.102, 21.762], [9.204, 1.332, 23.524], [9.113, 7.899, 19.426], [2.204, 1.337, 23.531], [3.954, 2.633, 23.155], [5.705, 1.334, 23.522], [0.564, 6.75, 19.354], [7.258, 6.963, 19.493], [0.56, 4.928, 18.268], [2.205, 9.029, 23.568], [2.204, 3.782, 23.575], [4.173, 3.489, 18.852], [9.543, 9.469, 15.837], [9.201, 3.777, 23.573], [0.457, 9.356, 21.752], [3.947, 1.384, 21.568], [5.729, 8.158, 19.67], [2.203, 6.587, 23.515], [2.484, 3.194, 16.705], [7.453, 1.379, 21.566], [9.372, 3.288, 16.445], [0.396, 0.101, 17.956], [5.775, 6.119, 17.812], [3.077, 7.287, 15.25], [7.367, 3.362, 15.944], [7.166, 3.252, 18.444], [3.942, 6.632, 21.551], [9.307, 9.261, 17.889], [0.456, 7.879, 23.136], [5.707, 9.025, 23.563], [2.205, -0.025, 22.049], [7.455, 9.352, 21.745], [4.042, 8.344, 17.795], [5.772, 5.354, 19.952], [3.953, 9.356, 21.752], [2.236, 9.379, 17.899], [0.454, 2.632, 23.156], [3.748, 1.607, 19.462], [9.206, 6.582, 23.503], [0.471, 1.303, 19.518], [9.204, 5.213, 22.035], [2.204, 5.219, 22.04], [3.981, 6.895, 19.266], [5.692, 0.702, 19.731], [5.708, 3.779, 23.574], [0.049, 9.854, 13.454], [2.226, 0.181, 19.909], [5.703, 6.585, 23.502], [0.456, 1.384, 21.569], [7.454, 2.63, 23.152], [1.887, 2.665, 19.238], [9.188, 0.137, 19.94], [9.203, 9.022, 23.561], [0.514, 8.023, 17.783], [9.193, 4.27, 18.284], [9.206, -0.031, 22.045], [2.359, 5.412, 19.919], [7.453, 6.626, 21.548], [0.818, 3.333, 15.597], [1.559, 3.27, 13.864], [0.702, 10.01, 15.109], [5.628, 9.983, 15.859], [7.577, 0.098, 17.934], [1.66, 6.529, 11.657], [5.52, 3.721, 16.622], [5.017, 8.235, 12.758], [0.089, 1.278, 15.191], [8.874, 0.475, 14.552], [2.08, 9.671, 15.998], [8.997, 5.458, 19.871], [5.586, 0.702, 14.574], [3.302, 6.201, 12.435], [6.266, 6.795, 15.215], [7.234, 1.522, 15.177], [2.256, 7.922, 19.549], [4.595, 6.856, 14.052], [2.389, 4.231, 18.457], [5.656, 4.317, 18.367], [4.027, 3.303, 15.702], [7.479, 4.314, 14.295]]}, "run_times": ["melt and quench of 2 cells with the learned potential PET-MAD, 64 runs (165 atoms): 2,112 to 6,407 s each on 4 vCPUs (AMD EPYC, Intel Xeon).", "r²SCAN relaxation, 128 runs (165 atoms): 99 to 1,020 s each on 16 vCPUs (AMD EPYC, Intel Xeon).", "HSE06 single point, 3 runs (165 atoms): 383 to 416 s each on 16 vCPUs (AMD EPYC)."]}